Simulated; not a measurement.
{"formula": "CoNi2Zn3", "space_group": "Cmmm", "property": "orbital make-up of the electronic states", "method": {"name": "r²SCAN, with Löwdin's projections of the states", "program": "our DFT code", "known_error": "In our tests on 61 crystals, our DFT code and VASP agreed within 0.05 eV on a centre and 1 point on a share nine times in ten, but another choice of orbitals often changes a share by 10 to 60% of itself, and typically moves a centre by 0.1 eV, or by 0.3 for an early metal's d and 0.7 for a metal's p."}, "notes": ["Our DFT code projects the states on free atoms' orbitals, made orthogonal by Löwdin's method, and our own script averages over energy, so counts and shares are approximate.", "A shell's centre is the mean energy of the middle 80% of its filled states, over all its element's atoms, and its marks are the means around their 10% and 90% points. Its count includes its share of the bonds, so a formally empty shell has one too.", "In our tests against measurement (in arXiv:1505.05245 and arXiv:2007.11150), r²SCAN put the d states of Zn and Cd 1.6 to 3.2 eV too high.", "Energies are from the Fermi level, and states are counted down to −12 eV, or −17 for Zn 3d. A shell may have gaps between its marks, so its centre is a mean and needn't be a level. Weight in a distant band can pull a mark far out, and the centre too.", "Densities of states are of both spins, and are converged to about 5%, except beside narrow peaks and in dips. Those at the Fermi level are averaged over about 0.1 eV, so beside a steep edge they take in its tail.", "The rest of the states lies in shells that aren't named, such as most elements' outer s, or in no orbital, as between the atoms. Most metals' empty p shells aren't projected on, so their neighbours' counts and shares take in part of that weight.", "The remaining notes are on the crystal's structure and ground state.", "r²SCAN puts the magnetic metals Cr, Fe and Co too low in energy beside many of their compounds, so one that has been made can seem unstable, most of all where that element is among its competing phases.", "r²SCAN can give a metal moments that are too large, or that the real one lacks, and can choose the wrong order."], "caution": "The crystal's structure or ground state is in some doubt; see the notes after the results.", "structure": {"cell": {"a": 3.794, "b": 11.409, "c": 6.521}, "sites": [["Co", "4i", 0, 0.3324, 0], ["Ni", "2a", 0, 0, 0], ["Ni", "2d", 0, 0, 0.5], ["Ni", "4j", 0, 0.3337, 0.5], ["Zn", "4l", 0, 0.5, 0.2527], ["Zn", "8n", 0, 0.1654, 0.256]], "relaxed_in": "r²SCAN", "starting_structure": "a calculated one from the Alexandria database"}, "values": {"filled_shells": {"Co 3d": {"electrons_per_atom": 7.9, "centre_eV": -2.39, "lower_mark_eV": -4.2, "upper_mark_eV": -0.8}, "Ni 3d": {"electrons_per_atom": 9.1, "centre_eV": -1.81, "lower_mark_eV": -3.4, "upper_mark_eV": -0.9}, "Zn 3d": {"electrons_per_atom": 10.0, "centre_eV": -7.5, "lower_mark_eV": -8.0, "upper_mark_eV": -6.8}}, "states_at_the_fermi_level_per_eV_per_atom": 0.32, "mean_states_per_eV_per_atom_in_ranges_from_the_fermi_level": {"−1.5 to 0 eV": 1.21, "−0.3 to 0 eV": 0.35, "0 to 0.3 eV": 0.37, "0 to 1.5 eV": 0.44}, "shares_at_the_fermi_level_percent": {"Ni 3d": 37, "Co 3d": 26, "Zn 3d": 2, "the rest": 36}, "states_at_the_fermi_level_per_eV_per_atom_of_its_element": {"Co 3d": 0.49, "Ni 3d": 0.36, "Zn 3d": 0.01}}, "ground_state": {"method": "r²SCAN", "program": "our DFT code", "energy_above_hull_meV_per_atom": 40, "magnetic_order": "ferromagnetic"}, "notes_on_the_results": {"notes": ["Within 1.5 eV of the Fermi level the density of states, per eV and atom and averaged over about 0.1 eV, is highest (2.58) at −1.25 eV. It stays above half of that from −2.58 to −0.88 eV, which reaches beyond those 1.5 eV. Within 1.5 eV of the Fermi level it is lowest (0.31) at the upper end of that range.", "The remaining notes are on the crystal's structure and ground state.", "The crystal's relaxation moved far from the starting structure."]}, "run_times": {"this_property": ["Our DFT code, r²SCAN single point with density of states (12 atoms, 600 k-points, 3,240-point k-mesh for the density of states, spin-polarised): 2.1 min on 16 vCPUs (AMD EPYC)."]}}